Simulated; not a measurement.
{"series": "A molecule breaks one of a surface atom's bonds (the etchant: MeOH; the proton's relay: none; the surface: Ge(111), with one X on each top Ge atom; the site: 1; the bond: to X; the atom's end groups: X; the atom's bonds to the solid: 3)", "what_changes": "the halogen X", "about": "These values are gathered from the members' own records, and the series may have further members that aren't given here. A pair of members is compared in the methods that have both. The methods disagree on it if two put it in opposite orders, each by more than any stated margin, and it's otherwise too close to tell if one is within that margin. Signs are counted likewise. A percentage is null where the mean size is within the margin. Agreement between methods doesn't show that they're right.", "quantities": [{"quantity": "the barrier from the lowest earlier minimum on the surface to the saddle, in eV", "methods_and_checks": [{"for": ["F"], "about": "Plane-wave PAW DFT on slabs in the DFT code, with no zero-point terms. A learned potential proposed the structures, r²SCAN+rVV10 converged them, and any other method is a single point on those. Where 17 saddles from the same search were set against experiments, mostly for small molecules on silicon and metals, r²SCAN+rVV10's energy from the gas was off by 0.38 eV on average (70% of their mean size), and too low in 16. Against seven measured activation energies of eliminations from silanes, halodisilanes and germanes in the gas, r²SCAN+rVV10 with zero-point terms was off by 0.18 eV on average (8%), and missed our mark on the changes between like reactions (0.28 eV off, or about 100% of their mean size). On those molecules ωB97M-V (7%) and CCSD(T) (5%) met our marks. The highest step of one atom's removal didn't predict the measured activation energies of eight whole etches of Si and SiO₂, and missed our mark. Three of those, all by halogens or their atoms, had a stage for which no path to a stable product was found, and the other five were off by 0.8 eV on average (about 80%). RPBE has no dispersion term, so can put a state that dispersion binds, as it does a large adsorbed molecule, far too high. The methods' agreement is therefore also counted without it. A value “on a cluster” is a hybrid's on the slab, corrected to the named method on a cluster that is cut from it, and so isn't independent of that hybrid's."}, {"for": ["Br"], "about": "Plane-wave PAW DFT on slabs in the DFT code, with no zero-point terms. A learned potential proposed the structures, r²SCAN+rVV10 converged them, and any other method is a single point on those. Where 17 saddles from the same search were set against experiments, mostly for small molecules on silicon and metals, r²SCAN+rVV10's energy from the gas was off by 0.38 eV on average (70% of their mean size), and too low in 16. Against seven measured activation energies of eliminations from silanes, halodisilanes and germanes in the gas, r²SCAN+rVV10 with zero-point terms was off by 0.18 eV on average (8%), and missed our mark on the changes between like reactions (0.28 eV off, or about 100% of their mean size). On those molecules ωB97M-V (7%) and CCSD(T) (5%) met our marks. The highest step of one atom's removal didn't predict the measured activation energies of eight whole etches of Si and SiO₂, and missed our mark. Three of those, all by halogens or their atoms, had a stage for which no path to a stable product was found, and the other five were off by 0.8 eV on average (about 80%). RPBE has no dispersion term, so can put a state that dispersion binds, as it does a large adsorbed molecule, far too high. The methods' agreement is therefore also counted without it."}], "members": [{"member": "F", "r²SCAN+rVV10": 0.46, "CCSD(T) on a cluster": 0.56, "HSE06-D3(BJ)": 0.48, "rev-vdW-DF2": 0.36, "RPBE": 0.47, "ωB97M-V": 0.49}, {"member": "Br", "note": "Its own record lists a doubt.", "r²SCAN+rVV10": 1.91, "HSE06-D3(BJ)": 2.0, "rev-vdW-DF2": 1.83, "RPBE": 2.64, "ωB97M-V": 2.01}], "agreement": {"margin": 0.03, "all methods but CCSD(T) on a cluster and RPBE": {"on_each_member's_sign": {"agree": 2, "disagree": 0}, "on_each_pair's_order": {"agree": 1, "disagree": 0}}, "all methods": {"on_each_member's_sign": {"agree": 2, "disagree": 0}, "on_each_pair's_order": {"agree": 1, "disagree": 0}}, "HSE06-D3(BJ) against r²SCAN+rVV10": {"on_each_member's_sign": {"agree": 2, "disagree": 0}, "on_each_pair's_order": {"agree": 1, "disagree": 0}, "mean_difference": 0.055, "mean_absolute_difference_as_percent_of_the_mean_size": 4.6, "mean_absolute_difference_in_changes_between_members_as_percent_of_their_mean_size": 4.8}, "rev-vdW-DF2 against r²SCAN+rVV10": {"on_each_member's_sign": {"agree": 2, "disagree": 0}, "on_each_pair's_order": {"agree": 1, "disagree": 0}, "mean_difference": -0.09, "mean_absolute_difference_as_percent_of_the_mean_size": 7.6, "mean_absolute_difference_in_changes_between_members_as_percent_of_their_mean_size": 1.4}, "ωB97M-V against r²SCAN+rVV10": {"on_each_member's_sign": {"agree": 2, "disagree": 0}, "on_each_pair's_order": {"agree": 1, "disagree": 0}, "mean_difference": 0.065, "mean_absolute_difference_as_percent_of_the_mean_size": 5.5, "mean_absolute_difference_in_changes_between_members_as_percent_of_their_mean_size": 4.8}, "RPBE against r²SCAN+rVV10": {"on_each_member's_sign": {"agree": 2, "disagree": 0}, "on_each_pair's_order": {"agree": 1, "disagree": 0}, "mean_difference": 0.37, "mean_absolute_difference_as_percent_of_the_mean_size": 31.2, "mean_absolute_difference_in_changes_between_members_as_percent_of_their_mean_size": 49.7}}}, {"quantity": "the largest rise on the whole way from the reactants to the products, any desorption included, in eV", "methods_and_checks": [{"for": ["F"], "about": "Plane-wave PAW DFT on slabs in the DFT code, with no zero-point terms. A learned potential proposed the structures, r²SCAN+rVV10 converged them, and any other method is a single point on those. Where 17 saddles from the same search were set against experiments, mostly for small molecules on silicon and metals, r²SCAN+rVV10's energy from the gas was off by 0.38 eV on average (70% of their mean size), and too low in 16. Against seven measured activation energies of eliminations from silanes, halodisilanes and germanes in the gas, r²SCAN+rVV10 with zero-point terms was off by 0.18 eV on average (8%), and missed our mark on the changes between like reactions (0.28 eV off, or about 100% of their mean size). On those molecules ωB97M-V (7%) and CCSD(T) (5%) met our marks. The highest step of one atom's removal didn't predict the measured activation energies of eight whole etches of Si and SiO₂, and missed our mark. Three of those, all by halogens or their atoms, had a stage for which no path to a stable product was found, and the other five were off by 0.8 eV on average (about 80%). RPBE has no dispersion term, so can put a state that dispersion binds, as it does a large adsorbed molecule, far too high. The methods' agreement is therefore also counted without it. A value “on a cluster” is a hybrid's on the slab, corrected to the named method on a cluster that is cut from it, and so isn't independent of that hybrid's."}, {"for": ["Br"], "about": "Plane-wave PAW DFT on slabs in the DFT code, with no zero-point terms. A learned potential proposed the structures, r²SCAN+rVV10 converged them, and any other method is a single point on those. Where 17 saddles from the same search were set against experiments, mostly for small molecules on silicon and metals, r²SCAN+rVV10's energy from the gas was off by 0.38 eV on average (70% of their mean size), and too low in 16. Against seven measured activation energies of eliminations from silanes, halodisilanes and germanes in the gas, r²SCAN+rVV10 with zero-point terms was off by 0.18 eV on average (8%), and missed our mark on the changes between like reactions (0.28 eV off, or about 100% of their mean size). On those molecules ωB97M-V (7%) and CCSD(T) (5%) met our marks. The highest step of one atom's removal didn't predict the measured activation energies of eight whole etches of Si and SiO₂, and missed our mark. Three of those, all by halogens or their atoms, had a stage for which no path to a stable product was found, and the other five were off by 0.8 eV on average (about 80%). RPBE has no dispersion term, so can put a state that dispersion binds, as it does a large adsorbed molecule, far too high. The methods' agreement is therefore also counted without it."}], "members": [{"member": "F", "r²SCAN+rVV10": 0.65, "CCSD(T) on a cluster": 0.56, "HSE06-D3(BJ)": 0.48, "rev-vdW-DF2": 0.52, "RPBE": 0.57, "ωB97M-V": 0.63}, {"member": "Br", "note": "Its own record lists a doubt.", "r²SCAN+rVV10": 1.91, "HSE06-D3(BJ)": 2.0, "rev-vdW-DF2": 1.83, "RPBE": 2.7, "ωB97M-V": 2.01}], "agreement": {"margin": 0.03, "all methods but CCSD(T) on a cluster and RPBE": {"on_each_member's_sign": {"agree": 2, "disagree": 0}, "on_each_pair's_order": {"agree": 1, "disagree": 0}}, "all methods": {"on_each_member's_sign": {"agree": 2, "disagree": 0}, "on_each_pair's_order": {"agree": 1, "disagree": 0}}, "HSE06-D3(BJ) against r²SCAN+rVV10": {"on_each_member's_sign": {"agree": 2, "disagree": 0}, "on_each_pair's_order": {"agree": 1, "disagree": 0}, "mean_difference": -0.04, "mean_absolute_difference_as_percent_of_the_mean_size": 10.2, "mean_absolute_difference_in_changes_between_members_as_percent_of_their_mean_size": 20.6}, "rev-vdW-DF2 against r²SCAN+rVV10": {"on_each_member's_sign": {"agree": 2, "disagree": 0}, "on_each_pair's_order": {"agree": 1, "disagree": 0}, "mean_difference": -0.105, "mean_absolute_difference_as_percent_of_the_mean_size": 8.2, "mean_absolute_difference_in_changes_between_members_as_percent_of_their_mean_size": 4.0}, "ωB97M-V against r²SCAN+rVV10": {"on_each_member's_sign": {"agree": 2, "disagree": 0}, "on_each_pair's_order": {"agree": 1, "disagree": 0}, "mean_difference": 0.04, "mean_absolute_difference_as_percent_of_the_mean_size": 4.7, "mean_absolute_difference_in_changes_between_members_as_percent_of_their_mean_size": 9.5}, "RPBE against r²SCAN+rVV10": {"on_each_member's_sign": {"agree": 2, "disagree": 0}, "on_each_pair's_order": {"agree": 1, "disagree": 0}, "mean_difference": 0.355, "mean_absolute_difference_as_percent_of_the_mean_size": 34.0, "mean_absolute_difference_in_changes_between_members_as_percent_of_their_mean_size": 69.0}}}, {"quantity": "the saddle's energy from the gas, in eV", "methods_and_checks": [{"for": ["F"], "about": "Plane-wave PAW DFT on slabs in the DFT code, with no zero-point terms. A learned potential proposed the structures, r²SCAN+rVV10 converged them, and any other method is a single point on those. Where 17 saddles from the same search were set against experiments, mostly for small molecules on silicon and metals, r²SCAN+rVV10's energy from the gas was off by 0.38 eV on average (70% of their mean size), and too low in 16. Against seven measured activation energies of eliminations from silanes, halodisilanes and germanes in the gas, r²SCAN+rVV10 with zero-point terms was off by 0.18 eV on average (8%), and missed our mark on the changes between like reactions (0.28 eV off, or about 100% of their mean size). On those molecules ωB97M-V (7%) and CCSD(T) (5%) met our marks. The highest step of one atom's removal didn't predict the measured activation energies of eight whole etches of Si and SiO₂, and missed our mark. Three of those, all by halogens or their atoms, had a stage for which no path to a stable product was found, and the other five were off by 0.8 eV on average (about 80%). RPBE has no dispersion term, so can put a state that dispersion binds, as it does a large adsorbed molecule, far too high. The methods' agreement is therefore also counted without it. A value “on a cluster” is a hybrid's on the slab, corrected to the named method on a cluster that is cut from it, and so isn't independent of that hybrid's."}, {"for": ["Br"], "about": "Plane-wave PAW DFT on slabs in the DFT code, with no zero-point terms. A learned potential proposed the structures, r²SCAN+rVV10 converged them, and any other method is a single point on those. Where 17 saddles from the same search were set against experiments, mostly for small molecules on silicon and metals, r²SCAN+rVV10's energy from the gas was off by 0.38 eV on average (70% of their mean size), and too low in 16. Against seven measured activation energies of eliminations from silanes, halodisilanes and germanes in the gas, r²SCAN+rVV10 with zero-point terms was off by 0.18 eV on average (8%), and missed our mark on the changes between like reactions (0.28 eV off, or about 100% of their mean size). On those molecules ωB97M-V (7%) and CCSD(T) (5%) met our marks. The highest step of one atom's removal didn't predict the measured activation energies of eight whole etches of Si and SiO₂, and missed our mark. Three of those, all by halogens or their atoms, had a stage for which no path to a stable product was found, and the other five were off by 0.8 eV on average (about 80%). RPBE has no dispersion term, so can put a state that dispersion binds, as it does a large adsorbed molecule, far too high. The methods' agreement is therefore also counted without it."}], "members": [{"member": "F", "r²SCAN+rVV10": -0.23, "CCSD(T) on a cluster": -0.11, "HSE06-D3(BJ)": -0.07, "rev-vdW-DF2": -0.22, "RPBE": 0.57, "ωB97M-V": -0.21}, {"member": "Br", "note": "Its own record lists a doubt.", "r²SCAN+rVV10": 1.66, "HSE06-D3(BJ)": 1.78, "rev-vdW-DF2": 1.63, "RPBE": 2.7, "ωB97M-V": 1.78}], "agreement": {"margin": 0.03, "all methods but CCSD(T) on a cluster and RPBE": {"on_each_member's_sign": {"agree": 2, "disagree": 0}, "on_each_pair's_order": {"agree": 1, "disagree": 0}}, "all methods": {"on_each_member's_sign": {"agree": 1, "disagree": 1}, "on_each_pair's_order": {"agree": 1, "disagree": 0}}, "HSE06-D3(BJ) against r²SCAN+rVV10": {"on_each_member's_sign": {"agree": 2, "disagree": 0}, "on_each_pair's_order": {"agree": 1, "disagree": 0}, "mean_difference": 0.14, "mean_absolute_difference_as_percent_of_the_mean_size": 14.8, "mean_absolute_difference_in_changes_between_members_as_percent_of_their_mean_size": 2.1}, "rev-vdW-DF2 against r²SCAN+rVV10": {"on_each_member's_sign": {"agree": 2, "disagree": 0}, "on_each_pair's_order": {"agree": 1, "disagree": 0}, "mean_difference": -0.01, "mean_absolute_difference_as_percent_of_the_mean_size": 2.1, "mean_absolute_difference_in_changes_between_members_as_percent_of_their_mean_size": 2.1}, "ωB97M-V against r²SCAN+rVV10": {"on_each_member's_sign": {"agree": 2, "disagree": 0}, "on_each_pair's_order": {"agree": 1, "disagree": 0}, "mean_difference": 0.07, "mean_absolute_difference_as_percent_of_the_mean_size": 7.4, "mean_absolute_difference_in_changes_between_members_as_percent_of_their_mean_size": 5.3}, "RPBE against r²SCAN+rVV10": {"on_each_member's_sign": {"agree": 1, "disagree": 1}, "on_each_pair's_order": {"agree": 1, "disagree": 0}, "mean_difference": 0.92, "mean_absolute_difference_as_percent_of_the_mean_size": 97.4, "mean_absolute_difference_in_changes_between_members_as_percent_of_their_mean_size": 12.7}}}, {"quantity": "the adsorption energy, in eV", "methods_and_checks": [{"for": ["F"], "about": "Plane-wave PAW DFT on slabs in the DFT code, with no zero-point terms. A learned potential proposed the structures, r²SCAN+rVV10 converged them, and any other method is a single point on those. Where 17 saddles from the same search were set against experiments, mostly for small molecules on silicon and metals, r²SCAN+rVV10's energy from the gas was off by 0.38 eV on average (70% of their mean size), and too low in 16. Against seven measured activation energies of eliminations from silanes, halodisilanes and germanes in the gas, r²SCAN+rVV10 with zero-point terms was off by 0.18 eV on average (8%), and missed our mark on the changes between like reactions (0.28 eV off, or about 100% of their mean size). On those molecules ωB97M-V (7%) and CCSD(T) (5%) met our marks. The highest step of one atom's removal didn't predict the measured activation energies of eight whole etches of Si and SiO₂, and missed our mark. Three of those, all by halogens or their atoms, had a stage for which no path to a stable product was found, and the other five were off by 0.8 eV on average (about 80%). RPBE has no dispersion term, so can put a state that dispersion binds, as it does a large adsorbed molecule, far too high. The methods' agreement is therefore also counted without it. A value “on a cluster” is a hybrid's on the slab, corrected to the named method on a cluster that is cut from it, and so isn't independent of that hybrid's."}, {"for": ["Br"], "about": "Plane-wave PAW DFT on slabs in the DFT code, with no zero-point terms. A learned potential proposed the structures, r²SCAN+rVV10 converged them, and any other method is a single point on those. Where 17 saddles from the same search were set against experiments, mostly for small molecules on silicon and metals, r²SCAN+rVV10's energy from the gas was off by 0.38 eV on average (70% of their mean size), and too low in 16. Against seven measured activation energies of eliminations from silanes, halodisilanes and germanes in the gas, r²SCAN+rVV10 with zero-point terms was off by 0.18 eV on average (8%), and missed our mark on the changes between like reactions (0.28 eV off, or about 100% of their mean size). On those molecules ωB97M-V (7%) and CCSD(T) (5%) met our marks. The highest step of one atom's removal didn't predict the measured activation energies of eight whole etches of Si and SiO₂, and missed our mark. Three of those, all by halogens or their atoms, had a stage for which no path to a stable product was found, and the other five were off by 0.8 eV on average (about 80%). RPBE has no dispersion term, so can put a state that dispersion binds, as it does a large adsorbed molecule, far too high. The methods' agreement is therefore also counted without it."}], "members": [{"member": "F", "r²SCAN+rVV10": -0.69, "CCSD(T) on a cluster": -0.67, "HSE06-D3(BJ)": -0.55, "rev-vdW-DF2": -0.59, "RPBE": 0.1, "ωB97M-V": -0.7}, {"member": "Br", "note": "Its own record lists a doubt.", "r²SCAN+rVV10": -0.24, "HSE06-D3(BJ)": -0.22, "rev-vdW-DF2": -0.2, "RPBE": 0.06, "ωB97M-V": -0.23}], "agreement": {"margin": 0.03, "all methods but CCSD(T) on a cluster and RPBE": {"on_each_member's_sign": {"agree": 2, "disagree": 0}, "on_each_pair's_order": {"agree": 1, "disagree": 0}}, "all methods": {"on_each_member's_sign": {"agree": 0, "disagree": 2}, "on_each_pair's_order": {"agree": 0, "disagree": 1}}, "HSE06-D3(BJ) against r²SCAN+rVV10": {"on_each_member's_sign": {"agree": 2, "disagree": 0}, "on_each_pair's_order": {"agree": 1, "disagree": 0}, "mean_difference": 0.08, "mean_absolute_difference_as_percent_of_the_mean_size": 17.2, "mean_absolute_difference_in_changes_between_members_as_percent_of_their_mean_size": 26.7}, "rev-vdW-DF2 against r²SCAN+rVV10": {"on_each_member's_sign": {"agree": 2, "disagree": 0}, "on_each_pair's_order": {"agree": 1, "disagree": 0}, "mean_difference": 0.07, "mean_absolute_difference_as_percent_of_the_mean_size": 15.1, "mean_absolute_difference_in_changes_between_members_as_percent_of_their_mean_size": 13.3}, "ωB97M-V against r²SCAN+rVV10": {"on_each_member's_sign": {"agree": 2, "disagree": 0}, "on_each_pair's_order": {"agree": 1, "disagree": 0}, "mean_difference": 0.0, "mean_absolute_difference_as_percent_of_the_mean_size": 2.2, "mean_absolute_difference_in_changes_between_members_as_percent_of_their_mean_size": 4.4}, "RPBE against r²SCAN+rVV10": {"on_each_member's_sign": {"agree": 0, "disagree": 2}, "on_each_pair's_order": {"agree": 0, "disagree": 1}, "mean_difference": 0.545, "mean_absolute_difference_as_percent_of_the_mean_size": 117.2, "mean_absolute_difference_in_changes_between_members_as_percent_of_their_mean_size": 108.9}}}, {"quantity": "the reaction energy, in eV", "methods_and_checks": [{"for": ["F"], "about": "Plane-wave PAW DFT on slabs in the DFT code, with no zero-point terms. A learned potential proposed the structures, r²SCAN+rVV10 converged them, and any other method is a single point on those. Where 17 saddles from the same search were set against experiments, mostly for small molecules on silicon and metals, r²SCAN+rVV10's energy from the gas was off by 0.38 eV on average (70% of their mean size), and too low in 16. Against seven measured activation energies of eliminations from silanes, halodisilanes and germanes in the gas, r²SCAN+rVV10 with zero-point terms was off by 0.18 eV on average (8%), and missed our mark on the changes between like reactions (0.28 eV off, or about 100% of their mean size). On those molecules ωB97M-V (7%) and CCSD(T) (5%) met our marks. The highest step of one atom's removal didn't predict the measured activation energies of eight whole etches of Si and SiO₂, and missed our mark. Three of those, all by halogens or their atoms, had a stage for which no path to a stable product was found, and the other five were off by 0.8 eV on average (about 80%). RPBE has no dispersion term, so can put a state that dispersion binds, as it does a large adsorbed molecule, far too high. The methods' agreement is therefore also counted without it. A value “on a cluster” is a hybrid's on the slab, corrected to the named method on a cluster that is cut from it, and so isn't independent of that hybrid's."}, {"for": ["Br"], "about": "Plane-wave PAW DFT on slabs in the DFT code, with no zero-point terms. A learned potential proposed the structures, r²SCAN+rVV10 converged them, and any other method is a single point on those. Where 17 saddles from the same search were set against experiments, mostly for small molecules on silicon and metals, r²SCAN+rVV10's energy from the gas was off by 0.38 eV on average (70% of their mean size), and too low in 16. Against seven measured activation energies of eliminations from silanes, halodisilanes and germanes in the gas, r²SCAN+rVV10 with zero-point terms was off by 0.18 eV on average (8%), and missed our mark on the changes between like reactions (0.28 eV off, or about 100% of their mean size). On those molecules ωB97M-V (7%) and CCSD(T) (5%) met our marks. The highest step of one atom's removal didn't predict the measured activation energies of eight whole etches of Si and SiO₂, and missed our mark. Three of those, all by halogens or their atoms, had a stage for which no path to a stable product was found, and the other five were off by 0.8 eV on average (about 80%). RPBE has no dispersion term, so can put a state that dispersion binds, as it does a large adsorbed molecule, far too high. The methods' agreement is therefore also counted without it."}], "members": [{"member": "F", "r²SCAN+rVV10": -0.04, "CCSD(T) on a cluster": -0.16, "HSE06-D3(BJ)": -0.09, "rev-vdW-DF2": -0.07, "RPBE": 0.21, "ωB97M-V": -0.07}, {"member": "Br", "note": "Its own record lists a doubt.", "r²SCAN+rVV10": 0.63, "HSE06-D3(BJ)": 0.8, "rev-vdW-DF2": 0.61, "RPBE": 0.72, "ωB97M-V": 0.67}], "agreement": {"margin": 0.03, "all methods but CCSD(T) on a cluster and RPBE": {"on_each_member's_sign": {"agree": 2, "disagree": 0}, "on_each_pair's_order": {"agree": 1, "disagree": 0}}, "all methods": {"on_each_member's_sign": {"agree": 1, "disagree": 1}, "on_each_pair's_order": {"agree": 1, "disagree": 0}}, "HSE06-D3(BJ) against r²SCAN+rVV10": {"on_each_member's_sign": {"agree": 2, "disagree": 0}, "on_each_pair's_order": {"agree": 1, "disagree": 0}, "mean_difference": 0.06, "mean_absolute_difference_as_percent_of_the_mean_size": 32.8, "mean_absolute_difference_in_changes_between_members_as_percent_of_their_mean_size": 32.8}, "rev-vdW-DF2 against r²SCAN+rVV10": {"on_each_member's_sign": {"agree": 2, "disagree": 0}, "on_each_pair's_order": {"agree": 1, "disagree": 0}, "mean_difference": -0.025, "mean_absolute_difference_as_percent_of_the_mean_size": 7.5, "mean_absolute_difference_in_changes_between_members_as_percent_of_their_mean_size": 1.5}, "ωB97M-V against r²SCAN+rVV10": {"on_each_member's_sign": {"agree": 2, "disagree": 0}, "on_each_pair's_order": {"agree": 1, "disagree": 0}, "mean_difference": 0.005, "mean_absolute_difference_as_percent_of_the_mean_size": 10.4, "mean_absolute_difference_in_changes_between_members_as_percent_of_their_mean_size": 10.4}, "RPBE against r²SCAN+rVV10": {"on_each_member's_sign": {"agree": 1, "disagree": 1}, "on_each_pair's_order": {"agree": 1, "disagree": 0}, "mean_difference": 0.17, "mean_absolute_difference_as_percent_of_the_mean_size": 50.7, "mean_absolute_difference_in_changes_between_members_as_percent_of_their_mean_size": 23.9}}}]}